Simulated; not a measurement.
{"property": "hyperfine couplings of a paramagnetic defect, as ESR and ENDOR would see them", "host": "polar orthorhombic HfO₂", "formula": "HfO2", "defect": "Sr on a site of Hf next to Sr on a site of Hf", "symbol": "Sr_Hf–Sr_Hf", "charge": 0, "spin_S": "1", "method": "Every coupling is calculated by DFT, and not measured, in the plane-wave PAW program VASP 6.6.1 (a patched build), with the tensors as in Szász, Hornos, Marsman and Gali (Phys. Rev. B 88, 075202). Each is under its method's name: the screened hybrid HSE06; DD-PBE0, an unscreened hybrid with a share of 1/ε∞ = 0.212 of exact exchange (with ε∞ from r²SCAN in our DFT code); the meta-GGA r²SCAN; or the GGA PBEsol. With less exact exchange a trapped carrier tends to spread further. The cell has 144 sites, on r²SCAN's lattice from our DFT code, with the Γ point alone, a cutoff of 400 eV and the PAW files Hf_sv, O and Sr_sv_GW. The starting structure and the spin came from an earlier search over sites, shapes and spins, in r²SCAN and HSE06 in our DFT code. HSE06 relaxed it at that spin, aiming at forces under 0.05 eV/Å. Each method was then made self-consistent at that one structure and spin, from HSE06's orbitals. The contact term includes VASP's perturbative term for the core's polarisation at O, which VASP finds with a GGA's potential in every method. It leaves out the frozen core's polarisation at Hf and Sr. No quadrupole coupling is given for Hf, as the field gradient there depends too much on the PAW file or on spin–orbit coupling. No zero-field splitting is given, since this method can't give one for spins on heavier atoms or on separate anions. The calculation is scalar-relativistic, with no spin–orbit coupling, and so has no g shift and no orbital term. It has no vibrations either. Nuclear spins, moments and abundances are from EasySpin's table, after Stone (IAEA INDC(NDS)-0658 and 0650).", "lab_check": "For nuclei other than transition-metal guests' own, the method passed its check against 73 measured couplings of 45 centres: HSE06's median error in a coupling's size was 7%, with 65 within 30%. DD-PBE0's was 7%, r²SCAN's 10% and PBEsol's 19%. HSE06's median error in 16 measured quadrupole couplings' sizes was 8%, and 58 of 71 centres had the point group of their source's model. Signs weren't checked, and many of the measured values were read from abstracts or from others' tables. Another 8 measured centres have no finished calculation.", "known_error": "In tests in HSE06 on a few centres, the largest coupling of the atom with the most spin changed by up to 7% in a cell twice as large (5 centres, in SiC, AlN, Si₃N₄ and HfO₂), by up to 3% with a higher cutoff and finer grids (9 centres), and by under 1% when relaxed further (10). In the first two of those tests, weaker couplings changed by up to 11% and 6%. All of those were at the Γ point. For five more centres in smaller cells of InGaZnO₄, In₂O₃ and ZnO, three of them at a mean-value point, the higher cutoff and finer grids changed none by over 4%. In narrower gaps the spin reaches further, and the errors are larger: for Se⁺ in Si, in PBEsol, 512 sites on a mesh changed the nearest Si's coupling by about 20%, and a weaker one by over a factor of two. Each PAW file was tested on a few small radicals or free ions, against all-electron X2C in PySCF in the same functional, with the coupling's operator by our own code. Each isotope below has VASP's error in a for the worst test with s-like spin, and for the worst with pure p or d spin, whose a comes from polarisation alone, where there was such a test. Those errors are percentages of the all-electron HSE06 value, and a positive one lies on the side away from zero. With p or d spin, much of r²SCAN's and PBEsol's difference from HSE06 in a is this error in the core's treatment, so b and the atoms' spins compare the functionals more fairly. The field gradients weren't tested in that way. Quadrupole couplings of B, Zn, Ga, Ge and In may be somewhat off. Searching 61 defects again, with three times the random moves, found a lower state at 7 of their 183 stable charges (4%).", "definitions": "Couplings are for H = S·A·I, with the state's whole spin S, and include the sign of the isotope's magnetic moment. The isotropic part a is the contact term. The axial part b is half of the dipolar principal value of largest size, so an axial tensor has a + 2b along its axis and a − b across it. At g = 2, 28.0 MHz splits a line by 1 mT. Vzz is the electric field gradient's principal value of largest size, and η is |Vxx − Vyy|/|Vzz|. In the methods other than HSE06, b and Vzz are from the principal values whose axes lie nearest to HSE06's. An atom's spin is the net spin, in electrons, of all the space that is nearer to it than to any other atom, so a vacancy's is shared among its neighbours. The parts by angular momentum are those within its PAW sphere, which misses much of a diffuse orbital and can take in some of a neighbour's. Places are in Å from the defect's middle. They and the axes are in the Cartesian frame of the primitive cell below. A small v is a vacancy.", "notes": ["In the search for starts this host's cell held electrons even around isovalent Zr, so a weakly held electron may be partly the host's own."], "structure_in_HSE06": {"in_words": "One Sr lies on a 7-fold site of Hf, with 8 O at 2.31 to 3.09 Å. One O lies between the sites, with 1 O at 1.46 Å, 2 Hf at 2.09 to 2.56 Å and 2 Sr at 2.39 to 2.48 Å. One Sr lies on a 7-fold site of Hf, with 8 O at 2.32 to 3.02 Å. A 3-fold site of O is empty, 1.96 Å from the Sr, 1.01 Å from the O and 2.13 Å from the Sr. A host's atom between the sites, with an empty site beside it, has sometimes just swung aside, with its bonds whole.", "atoms_as_element_x_y_z_spin": ["Sr 0.69 -1.38 1.07 0.00", "O -1.03 -0.04 0.08 0.00", "Sr 0.45 1.16 -1.50 0.03", "O -2.45 -0.36 0.24 0.00", "Hf -1.90 1.52 1.17 0.00", "O -0.78 -2.54 2.43 0.00", "O 1.27 -0.90 -2.19 0.61", "O 1.91 2.34 -0.11 0.00", "O 2.55 -0.26 0.14 0.00", "O -0.80 2.71 -2.83 0.00", "O 1.35 -0.38 3.15 0.00", "O 2.10 2.33 -2.83 0.00", "O 2.04 -2.88 2.42 0.00", "O -0.81 2.70 -0.11 0.01", "O 1.97 -2.96 -0.29 0.00", "O -0.96 -2.66 -0.29 0.00", "Hf -2.20 -1.64 -1.54 -0.02", "O -1.71 0.10 -2.42 0.51", "O -1.27 0.27 2.81 0.00", "O -3.86 -0.41 -2.21 0.45", "O 1.94 -2.77 -2.77 0.34"]}, "spin_on_all_atoms_by_element": {"HSE06": {"Hf": -0.05, "O": 2.02, "Sr": 0.03}, "DD-PBE0": {"Hf": -0.05, "O": 2.02, "Sr": 0.03}, "r²SCAN": {"Hf": -0.05, "O": 2.02, "Sr": 0.03}, "PBEsol": {"Hf": -0.03, "O": 2.0, "Sr": 0.03}}, "isotopes": {"⁸⁷Sr": {"I": "9/2", "γ/2π_MHz/T": -1.851, "Q_barn": 0.305, "natural_abundance_percent": 7.0, "tests_on_radicals": {"with s-like spin": {"all_electron_a_in_HSE06_MHz": -405, "VASP's_error_percent": {"HSE06": -2, "r²SCAN": 24, "PBEsol": -1}}, "VASP's_error_in_b_in_HSE06_percent": 8}}, "¹⁷O": {"I": "5/2", "γ/2π_MHz/T": -5.774, "Q_barn": -0.0256, "natural_abundance_percent": 0.038, "tests_on_radicals": {"with s-like spin": {"all_electron_a_in_HSE06_MHz": -275, "VASP's_error_percent": {"HSE06": 3, "r²SCAN": 15, "PBEsol": 6}}, "with pure p spin": {"all_electron_a_in_HSE06_MHz": -58.8, "VASP's_error_percent": {"HSE06": 5, "r²SCAN": 69, "PBEsol": 19}}, "VASP's_error_in_b_in_HSE06_percent": 2}}, "¹⁷⁷Hf": {"I": "7/2", "γ/2π_MHz/T": 1.728, "Q_barn": 3.37, "natural_abundance_percent": 18.6, "tests_on_radicals": {"with pure d spin": "none", "with s-like spin": {"all_electron_a_in_HSE06_MHz": 511, "VASP's_error_percent": {"HSE06": 10, "r²SCAN": 10, "PBEsol": 12}}, "VASP's_error_in_b_in_HSE06_percent": -7}}}, "about_the_shells": "No symmetry was imposed on the runs. The approximate point group has those of the crystal's operations that keep the nearby atoms within 0.07 Å (0.2 Å in a flexible network, if its bonds match), and the main spins and their couplings within 15%, in HSE06 or on a mesh if one was run. Spins and tensors are averaged over it, since the supercell and its k-point often have less symmetry than the defect. Where they split like nuclei by more than that, the group found is too low. A shell is the nuclei of one element that lie about as far from the defect's middle and whose principal values match within about 5% of the largest, by symmetry or by chance. Its values are their mean, and its place, neighbours and axis are those of one of them. Only the defect's own atoms, those with the most spin and the most strongly coupled are given, and none that lies nearly as close to the defect's image in the next cell. The values are for one frozen structure, whose spin can be gathered on fewer atoms than ESR finds. A real centre that hops or tunnels between like distortions shows their average, and one on another of the host's sites may differ.", "approximate_point_group": "C1", "shells": [{"nucleus": "⁸⁷Sr", "count": 1, "role": "the defect's own", "place_Å": "0.45 1.16 -1.50", "from_the_nearest_atom_with_the_most_spin_Å": 2.32, "neighbours": "8 O at 2.32 to 3.02 Å", "spin_on_each_atom": {"HSE06": 0.029, "DD-PBE0": 0.029, "r²SCAN": 0.028, "PBEsol": 0.029}, "spin_in_its_sphere_in_HSE06": {"s": 0.008, "p": 0.017, "d": 0.017, "f": 0.004}, "isotropic_a_MHz": {"HSE06": -11.5, "DD-PBE0": -11.2, "r²SCAN": -14.4, "PBEsol": -7.8}, "axial_b_MHz": {"HSE06": -3.41, "DD-PBE0": -3.42, "r²SCAN": -3.46, "PBEsol": -3.49}, "principal_values_in_HSE06_MHz": [-18.3, -9.28, -6.8], "axis_of_b_in_HSE06": "-0.33 0.87 0.36", "quadrupole_coupling_eQVzz/h_MHz": {"HSE06": 45.9, "DD-PBE0": 46.4, "r²SCAN": 49.9, "PBEsol": 48.6}, "η_in_HSE06": 0.65}, {"nucleus": "¹⁷O", "count": 1, "role": "the defect's own", "place_Å": "-1.03 -0.04 0.08", "from_the_nearest_atom_with_the_most_spin_Å": 3.35, "neighbours": "1 O at 1.46 Å, 2 Hf at 2.09 to 2.56 Å and 2 Sr at 2.39 to 2.48 Å", "spin_on_each_atom": {"HSE06": 0.001, "DD-PBE0": 0.001, "r²SCAN": 0.003, "PBEsol": 0.008}, "spin_in_its_sphere_in_HSE06": {"p": 0.002}, "isotropic_a_MHz": {"HSE06": 0.27, "DD-PBE0": 0.26, "r²SCAN": 0.22, "PBEsol": 0.12}, "core's_part_of_a_in_HSE06_MHz": 0.14, "axial_b_MHz": {"HSE06": -0.33, "DD-PBE0": -0.35, "r²SCAN": -0.48, "PBEsol": -0.82}, "principal_values_in_HSE06_MHz": [0.68, 0.51, -0.39], "axis_of_b_in_HSE06": "-0.10 0.05 0.99", "quadrupole_coupling_eQVzz/h_MHz": {"HSE06": -19.1, "DD-PBE0": -19.1, "r²SCAN": -19.0, "PBEsol": -18.1}, "η_in_HSE06": 0.27}, {"nucleus": "⁸⁷Sr", "count": 1, "role": "the defect's own", "place_Å": "0.69 -1.38 1.07", "from_the_nearest_atom_with_the_most_spin_Å": 3.35, "neighbours": "8 O at 2.31 to 3.09 Å", "spin_on_each_atom": {"HSE06": 0.0, "DD-PBE0": 0.0, "r²SCAN": 0.0, "PBEsol": 0.0}, "isotropic_a_MHz": {"HSE06": 0.04, "DD-PBE0": 0.04, "r²SCAN": 0.1, "PBEsol": 0.12}, "axial_b_MHz": {"HSE06": -0.03, "DD-PBE0": -0.03, "r²SCAN": -0.03, "PBEsol": -0.04}, "principal_values_in_HSE06_MHz": [0.08, 0.05, -0.03], "quadrupole_coupling_eQVzz/h_MHz": {"HSE06": -56.8, "DD-PBE0": -56.8, "r²SCAN": -58.1, "PBEsol": -54.5}, "η_in_HSE06": 0.8}, {"nucleus": "¹⁷O", "count": 1, "role": "the one with the most spin in HSE06", "place_Å": "1.27 -0.90 -2.19", "neighbours": "1 O at 2.07 Å, 2 Hf at 2.10 to 2.11 Å and 1 Sr at 2.32 Å", "spin_on_each_atom": {"HSE06": 0.615, "DD-PBE0": 0.604, "r²SCAN": 0.579, "PBEsol": 0.518}, "spin_in_its_sphere_in_HSE06": {"s": 0.011, "p": 0.526}, "isotropic_a_MHz": {"HSE06": -29.4, "DD-PBE0": -27.5, "r²SCAN": -44.6, "PBEsol": -19.3}, "core's_part_of_a_in_HSE06_MHz": 42.6, "axial_b_MHz": {"HSE06": -49.4, "DD-PBE0": -48.6, "r²SCAN": -46.8, "PBEsol": -40.4}, "principal_values_in_HSE06_MHz": [-128, 20.2, 19.9], "axis_of_b_in_HSE06": "-0.21 0.96 0.21", "quadrupole_coupling_eQVzz/h_MHz": {"HSE06": -10.1, "DD-PBE0": -9.91, "r²SCAN": -9.17, "PBEsol": -7.67}, "η_in_HSE06": 0.34}, {"nucleus": "¹⁷O", "count": 1, "place_Å": "-1.71 0.10 -2.42", "from_the_nearest_atom_with_the_most_spin_Å": 3.14, "neighbours": "2 Hf at 2.02 to 2.07 Å, 1 O at 2.23 Å and 1 Sr at 2.57 Å", "spin_on_each_atom": {"HSE06": 0.512, "DD-PBE0": 0.505, "r²SCAN": 0.485, "PBEsol": 0.443}, "spin_in_its_sphere_in_HSE06": {"s": 0.01, "p": 0.432}, "isotropic_a_MHz": {"HSE06": -25.9, "DD-PBE0": -23.9, "r²SCAN": -37.2, "PBEsol": -15.2}, "core's_part_of_a_in_HSE06_MHz": 34.9, "axial_b_MHz": {"HSE06": -40.8, "DD-PBE0": -40.2, "r²SCAN": -38.6, "PBEsol": -33.9}, "principal_values_in_HSE06_MHz": [-107, 15.2, 14.6], "axis_of_b_in_HSE06": "1.00 -0.01 -0.08", "quadrupole_coupling_eQVzz/h_MHz": {"HSE06": -8.7, "DD-PBE0": -8.54, "r²SCAN": -7.96, "PBEsol": -6.94}, "η_in_HSE06": 0.43}, {"nucleus": "¹⁷O", "count": 1, "place_Å": "-3.86 -0.41 -2.21", "from_the_nearest_atom_with_the_most_spin_Å": 5.15, "neighbours": "3 Hf at 2.12 to 2.22 Å and 1 O at 2.23 Å", "spin_on_each_atom": {"HSE06": 0.453, "DD-PBE0": 0.451, "r²SCAN": 0.437, "PBEsol": 0.408}, "spin_in_its_sphere_in_HSE06": {"s": 0.011, "p": 0.389}, "isotropic_a_MHz": {"HSE06": -30.3, "DD-PBE0": -28.2, "r²SCAN": -39.1, "PBEsol": -18.1}, "core's_part_of_a_in_HSE06_MHz": 31.7, "axial_b_MHz": {"HSE06": -36.9, "DD-PBE0": -36.6, "r²SCAN": -35.4, "PBEsol": -31.9}, "principal_values_in_HSE06_MHz": [-104, 6.87, 6.3], "axis_of_b_in_HSE06": "0.88 0.42 -0.23", "quadrupole_coupling_eQVzz/h_MHz": {"HSE06": -6.11, "DD-PBE0": -6.07, "r²SCAN": -5.67, "PBEsol": -4.96}, "η_in_HSE06": 0.13}, {"nucleus": "¹⁷O", "count": 1, "place_Å": "1.94 -2.77 -2.77", "from_the_nearest_atom_with_the_most_spin_Å": 2.07, "neighbours": "1 O at 2.07 Å and 4 Hf at 2.16 to 2.27 Å", "spin_on_each_atom": {"HSE06": 0.339, "DD-PBE0": 0.342, "r²SCAN": 0.338, "PBEsol": 0.333}, "spin_in_its_sphere_in_HSE06": {"s": 0.012, "p": 0.291}, "isotropic_a_MHz": {"HSE06": -39.6, "DD-PBE0": -37.8, "r²SCAN": -45.5, "PBEsol": -28.7}, "core's_part_of_a_in_HSE06_MHz": 23.7, "axial_b_MHz": {"HSE06": -28.0, "DD-PBE0": -28.1, "r²SCAN": -27.9, "PBEsol": -26.4}, "principal_values_in_HSE06_MHz": [-95.5, -11.7, -11.6], "axis_of_b_in_HSE06": "-0.33 0.91 0.26", "quadrupole_coupling_eQVzz/h_MHz": {"HSE06": -5.43, "DD-PBE0": -5.48, "r²SCAN": -5.35, "PBEsol": -5.08}, "η_in_HSE06": 0.38}, {"nucleus": "¹⁷⁷Hf", "count": 1, "place_Å": "3.39 -3.79 -3.99", "from_the_nearest_atom_with_the_most_spin_Å": 4.01, "neighbours": "7 O at 2.02 to 2.27 Å", "spin_on_each_atom": {"HSE06": 0.01, "DD-PBE0": 0.011, "r²SCAN": 0.01, "PBEsol": 0.011}, "spin_in_its_sphere_in_HSE06": {"p": 0.003, "d": 0.006}, "isotropic_a_MHz": {"HSE06": 12.4, "DD-PBE0": 12.5, "r²SCAN": 11.7, "PBEsol": 9.59}, "axial_b_MHz": {"HSE06": 2.91, "DD-PBE0": 2.99, "r²SCAN": 3.09, "PBEsol": 3.39}, "principal_values_in_HSE06_MHz": [18.3, 9.6, 9.45], "axis_of_b_in_HSE06": "0.78 -0.28 -0.55"}], "agreement_between_methods": {"about": "Each is against HSE06. The overlap is 1 − Σ|s − s′|/Σ(|s| + |s′|) over all atoms, and is 1 where their spins are the same. The counts and the mean are over the shells above that have a principal value of 5 MHz or more in HSE06, and the mean is of the changes' sizes, in the principal value whose axis lies nearest to that of HSE06's largest. DD-PBE0 has nearly HSE06's share of exact exchange in this host, so their agreement is little test.", "DD-PBE0": {"overlap_of_the_atoms'_spins": 0.99, "shells_with_the_same_sign_of_a": "6 of 6", "same_strongest_shell": true, "mean_change_in_the_largest_principal_value_percent": 2}, "r²SCAN": {"overlap_of_the_atoms'_spins": 0.96, "shells_with_the_same_sign_of_a": "6 of 6", "same_strongest_shell": true, "mean_change_in_the_largest_principal_value_percent": 7}, "PBEsol": {"overlap_of_the_atoms'_spins": 0.9, "shells_with_the_same_sign_of_a": "6 of 6", "same_strongest_shell": true, "mean_change_in_the_largest_principal_value_percent": 18}}, "host_crystal": {"space_group": "Pca2_1", "primitive_cell_Å": ["0.0000 5.0301 0.0000", "0.0000 0.0000 5.0588", "5.2461 0.0000 0.0000"], "supercell_matrix": [[-2, 1, -1], [1, -2, -1], [-1, -2, 1]], "nearest_image_Å": 12.4}, "run_times": ["a rough start in PBEsol or PBEsol+U, an HSE06 relaxation, and the couplings in HSE06 and then in the three other methods, in VASP (144 atoms): 8,272 s on 16 vCPUs (AMD EPYC)."]}